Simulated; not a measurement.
{"formula": "RbGe3As3", "space_group": "Pnma", "property": "point defect", "of": {"defect": "interstitial H"}, "method": {"name": "r²SCAN+rVV10 supercell at one k-point, searched from several starting structures in PBEsol, corrected for its size, and set against HSE06's band edges", "program": "VASP 6.6.1, with our DFT code for the band edges and the permittivity, and pydefect 0.10.1 for the correction", "known_error": "Hydrogen's levels were 0.07 eV from measured ones on average in eight semiconductors; formation energies were 0.5 eV off for Schottky and Frenkel pairs, nearly all in halides, and a like calculation of neutral oxygen vacancies was 0.8 eV off."}, "notes": ["Charges from +1 to −1 were calculated, in a supercell of 84 atoms whose images lie 10.0 Å apart. There, at one mean-value k-point, away from Γ, VASP relaxed 13 defect structures with PBEsol, and then, with r²SCAN+rVV10, the best at each charge that the defect held. A relaxation stops, often at its first step in the second functional, once it is predicted to gain under 4 meV more in the first or 8 meV in the second, and that gain is counted. One that runs out of steps may have up to 50 meV left. The size correction (after Kumagai and Oba) uses a static permittivity of 9.3 to 14.5 by axis.", "H₂ is taken as no richer than at 1000 K and 1 bar, and all else is at 0 K.", "Only its likeliest places were calculated, so a lower one may have been missed. Only the nearest neighbours are listed, so longer bonds may be left out."], "caution": "The crystal's structure or ground state is in some doubt; see the notes after the results.", "values": {"host_band_gap_eV": 1.22, "stable_charges": [1, -1], "further_charges_may_be_stable": true, "transition_levels": [{"charges": "+1/-1", "above_valence_band_eV": 0.89, "below_conduction_band_eV": 0.33}], "formation_energy_with_fermi_level_at_valence_band_top_eV": {"+1": 0.53, "0": 1.47, "-1": 2.3}, "formation_energy_with_fermi_level_in_mid_gap_eV": 1.14, "growth_for_these_energies": {"favours_the_defect": "most", "chemical_potentials_from_elements_at_0_K_eV": {"H": -0.71}, "in_equilibrium_with": ["H₂ gas at 1000 K and 1 bar"]}}, "structure": {"cell": {"a": 9.999, "b": 3.823, "c": 19.118}, "sites": [["Rb", "4c", 0.2265, 0.25, 0.0424], ["Ge", "4c", 0.0181, 0.25, 0.6336], ["Ge", "4c", 0.311, 0.25, 0.342], ["Ge", "4c", 0.4117, 0.25, 0.7446], ["As", "4c", 0.0409, 0.25, 0.8663], ["As", "4c", 0.1156, 0.25, 0.4164], ["As", "4c", 0.2406, 0.25, 0.2209]], "relaxed_in": "r²SCAN+rVV10", "starting_structure": "a calculated one from the Materials Project"}, "ground_state": {"method": "r²SCAN+rVV10", "program": "our DFT code", "energy_above_hull_meV_per_atom": 0, "magnetic_order": "none"}, "notes_on_the_results": {"notes": ["Aligned by the mean electrostatic potential, HSE06's valence-band top lies 0.09 eV below r²SCAN+rVV10's, and its conduction-band bottom 0.19 eV above r²SCAN+rVV10's, whose gap is 0.94 eV with the supercell's settings. Unless it is said below, a deep level stays put while those edges move, so its depth changes by that edge's shift.", "The level (+1/−1) takes more than one electron at once, but there the charge 0 lies 0.05 eV higher, so near that a negative U isn't shown.", "At a charge of +1, it has 1 Ge at 1.55 Å. At a charge of −1, it has 1 Ge at 1.71 Å.", "At a charge of −1 the defect can capture a hole from the valence-band top, which frees 0.83 eV. Its luminescence isn't settled, since with the atoms held the charge of 0 didn't stay on the defect, so these numbers are only for information. The atoms then rearrange, by 12.5 amu^½ Å in mass-weighted distance, and give 0.74 eV to phonons, so the emission peaks at 0.09 eV. An atom moves by 1.5 Å or more, so that distance is too long if a like site lies nearer. By the forces that set off that motion, the phonons' mean energy is 8 meV, and so the Huang–Rhys factor is 87. That makes the band 0.19 eV wide at half its height in the cold, and 0.46 eV at 300 K. The two states' parabolas cross 0.00 eV up, which is the classical barrier to capture without light. Any error in HSE06's gap passes into these energies. This capture is at the level (0/−1), 0.83 eV above the valence-band top and 0.39 eV below the conduction-band bottom. That isn't among the levels above, since the state at a charge of 0 misses being stable by 0.05 eV where it comes nearest. In that state, with one unpaired electron and 55% of the atoms' spin on one As and two Ge, it has 1 Ge at 1.56 Å.", "The remaining notes are on the crystal's structure and ground state.", "At its size, the gap in r²SCAN+rVV10 is typically 20 to 40% too narrow, by our tests, and can be under half the real one."]}, "run_times": {"this_property": ["Our DFT code, r²SCAN single point (28 atoms, 12 k-points): 31 s on 4 vCPUs (Intel Xeon Platinum 8488C).", "Our DFT code, r²SCAN single point (28 atoms, 72 k-points): 12 s on 16 vCPUs (AMD EPYC).", "Our DFT code, r²SCAN single point with band energies, 2 runs (28 atoms): 16 s (32 k-points, bands at 4 k-points) and 25 s (12 k-points, bands at 46 k-points) on 16 vCPUs (AMD EPYC).", "Our DFT code, r²SCAN single point with band energies, 2 runs (28 atoms, 12 k-points): 27 s (bands at 15 k-points) and 34 s (bands at 7 k-points) on 4 vCPUs (Intel Xeon 6975P-C).", "Our DFT code, HSE06 single point with band energies (28 atoms, 18 k-points, bands at 4 k-points): 6.1 min on 32 vCPUs (AMD EPYC).", "Our DFT code, r²SCAN DFPT Γ-point phonons, permittivity and Born charges with their ground state (28 atoms, 32 k-points, 216-point k-mesh for the density and further k-points of its own for the field's response): 5.0 min on 32 vCPUs (AMD EPYC).", "pydefect, finite-size charge corrections, 14 runs: 2 to 3 s each on 4 vCPUs (AMD EPYC), summing to 37 s.", "Its runs, timed or not, include those on the perfect crystal, and any on an element, but not those behind its hull of competing phases."]}}